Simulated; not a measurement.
{"series": "The resistance of the (31-41) twin boundary in WC type conductors", "what_changes": "the conductor, and with it any crystal structure and the boundary's lowest form, such as which element lies on its plane", "about": "These values are gathered from the members' own records, and the series may have further members that aren't given here. A pair of members is compared in the methods that have both. The methods disagree on it if two put it in opposite orders, each by more than any stated margin, and it's otherwise too close to tell if one is within that margin. Signs are counted likewise. A percentage is null where the mean size is within the margin. Agreement between methods doesn't show that they're right.", "quantities": [{"quantity": "the specific resistance at 300 K, in fΩ m²", "methods_and_checks": [{"for": ["TaN (WC type)"], "about": "Landauer transmission from plane-wave DFT, in r²SCAN, PBEsol and LAK (the meta-GGA of Lebeda, Aschebrock and Kümmel), across one flat, ordered boundary that r²SCAN relaxed from potentials' proposals. The resistance leaves out the perfect crystals' ballistic one. We found no usable measurement of the resistance of a boundary or fault in such a compound. On elemental metals' clean boundaries this method missed its lab check, as in earlier studies, since real polycrystals resisted up to several times as much."}, {"for": ["WC (WC type)"], "about": "Landauer transmission from plane-wave DFT, in r²SCAN, PBEsol, LAK (the meta-GGA of Lebeda, Aschebrock and Kümmel) and PBEsol+SOC (with spin–orbit coupling), across one flat, ordered boundary that r²SCAN relaxed from potentials' proposals. The resistance leaves out the perfect crystals' ballistic one. We found no usable measurement of the resistance of a boundary or fault in such a compound. On elemental metals' clean boundaries this method missed its lab check, as in earlier studies, since real polycrystals resisted up to several times as much."}], "members": [{"member": "TaN (WC type)", "note": "In r²SCAN, PBEsol and LAK: a crystal has few channels. ", "r²SCAN": 48.9, "PBEsol": 40.6, "LAK": 47.6}, {"member": "WC (WC type)", "r²SCAN": 7.92, "PBEsol": 6.89, "LAK": 8.94, "PBEsol+SOC": 7.77}], "agreement": {"margin": 0.02, "all methods": {"on_each_member's_sign": {"agree": 2, "disagree": 0}, "on_each_pair's_order": {"agree": 1, "disagree": 0}}, "PBEsol against r²SCAN": {"on_each_member's_sign": {"agree": 2, "disagree": 0}, "on_each_pair's_order": {"agree": 1, "disagree": 0}, "mean_difference": -4.66, "mean_absolute_difference_as_percent_of_the_mean_size": 16.4, "mean_absolute_difference_in_changes_between_members_as_percent_of_their_mean_size": 17.7}, "LAK against r²SCAN": {"on_each_member's_sign": {"agree": 2, "disagree": 0}, "on_each_pair's_order": {"agree": 1, "disagree": 0}, "mean_difference": -0.14, "mean_absolute_difference_as_percent_of_the_mean_size": 4.1, "mean_absolute_difference_in_changes_between_members_as_percent_of_their_mean_size": 5.7}}}]}